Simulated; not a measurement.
{"formula": "FeNiP", "space_group": "P4/nmm", "property": "electric field gradients and quadrupole couplings", "method": {"name": "r²SCAN", "program": "our DFT code", "known_error": "In our tests on 74 crystals, none a known magnet or with a U, 83 quadrupole couplings lay typically 10% from the measured ones, but small ones can be far off, and in four salts with nearly degenerate d orbitals Fe's Mössbauer splittings were mostly 1.6 to 3 times too large."}, "notes": ["The gradients are for atoms at rest. Vzz is the tensor's principal value of largest size. A coupling is the size of eQVzz/h, for the isotope's tabulated quadrupole moment Q (Stone, IAEA, INDC(NDS)-0833, 2021).", "The gradient at Ni is less sure than the known error says. In our repeats of gradients over 0.3 × 10²¹ V/m² that passed our other checks, our DFT code's and VASP's sizes differed by over a quarter at 17 of 48 sites of Ni and 12 of 44 of Ir, against 4% of all others.", "The gradients are those of the magnetic state, whose order, uneven filling of the orbitals or slight distortion can give a site a gradient or an asymmetry that the structure's symmetry forbids. Where it makes a site's atoms differ, the largest is given. An NQR line leaves out the hyperfine field of that order, which would split it.", "The remaining notes are on the crystal's structure and ground state.", "r²SCAN puts the magnetic metals Cr, Fe and Co too low in energy beside many of their compounds, so one that has been made can seem unstable, most of all where that element is among its competing phases.", "In square sheets of Fe in tetrahedra, r²SCAN gives moments that are too large, and often a gap. Real crystals with such sheets are mostly metals, with smaller moments or, as in FeSe and LiFeAs, no magnetic order.", "r²SCAN can give a metal moments that are too large, or that the real one lacks, and can choose the wrong order."], "caution": "Some of these results are doubtful; see the notes after them.", "structure": {"origin_choice": 2, "cell": {"a": 3.437, "c": 5.771}, "sites": [["Fe", "2a", 0.75, 0.25, 0], ["Ni", "2c", 0.25, 0.25, 0.3655], ["P", "2c", 0.25, 0.25, 0.7379]], "relaxed_in": "r²SCAN", "starting_structure": "a calculated one from the Alexandria database"}, "values": {"sites": {"Fe": {"Vzz_1e21_V_per_m2": -1.42, "asymmetry": 0.0}, "Ni": {"Vzz_1e21_V_per_m2": -2.04, "asymmetry": 0.0, "Vzz_axis": "along c (towards a neighbouring P)", "isotope": "61Ni", "quadrupole_coupling_size_MHz": 7.98, "highest_NQR_line_MHz": 3.99}, "P": {"Vzz_1e21_V_per_m2": -3.26, "asymmetry": 0.0}}}, "ground_state": {"method": "r²SCAN", "program": "our DFT code", "energy_above_hull_meV_per_atom": 101, "magnetic_order": "ferrimagnetic"}, "notes_on_the_results": {"notes": ["By Löwdin's projections, Ni's d orbitals hold 8.89 electrons, and dxy + dx²−y² − (dxz + dyz)/2 − dz² is +0.08, with z along the axis of Vzz. These counts move charge from anions to cations, so they compare only between sites with like neighbours, and to about 0.03 electron. A positive imbalance makes Vzz more positive, but uneven p orbitals, which aren't counted, often outweigh it.", "At Fe and P, a coarser mesh of k-points may change the gradient by up to a quarter, or by 0.04 × 10²¹ V/m² where it is small.", "The remaining notes are on the crystal's structure and ground state.", "The crystal lies 101 meV per atom above another structure of this formula, one built by analogy with a form of FeCoP, in space group Pnma.", "Another structure of this formula, one from the Materials Project in space group P-62m, lies 89 meV per atom below the crystal."]}, "run_times": {"this_property": ["Our DFT code, r²SCAN single point with electric field gradients, 2 runs (6 atoms, spin-polarised): 22 s (2,700 k-points) and 28 s (5,780 k-points) on 16 vCPUs (AMD EPYC).", "Our DFT code, r²SCAN single point (6 atoms, 1,568 k-points, spin-polarised): 82 s on 4 vCPUs (Intel Xeon).", "Together these used 19 vCPU-minutes."]}}